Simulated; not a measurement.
{"formula": "Cu2HgO4", "space_group": "I4_1/amd", "property": "spin–orbit splittings at the band edges", "method": {"name": "r²SCAN with spin–orbit coupling", "program": "dft", "known_error": "In our tests on 11 semiconductors with no atom heavier than tellurium, r²SCAN's split-off energies were typically 5% under the measured ones (in Carrier and Wei, arXiv:cond-mat/0403409), while its gaps are usually too narrow, and its spin splittings have had only one test against measurement (Sakano et al., arXiv:1205.3005)."}, "notes": ["The bands, and so the gap, were made self-consistent with spin–orbit coupling, with no atom moved.", "The crystal has an inversion, which with time reversal keeps every level twofold, so no band's spins are split.", "Coordinates of k are in the reciprocal axes of the conventional cell.", "The remaining notes are on the crystal's structure and ground state.", "r²SCAN binds monovalent Cu in oxides too weakly against divalent Cu and the metal, by about 0.1 eV for each Cu atom in our test against measurement. So it makes Cu₂O unstable against CuO and Cu, though the real one is stable.", "In our tests on oxides and fluorides of Cu or Ag that is beyond divalent, the gap in r²SCAN was typically 45 to 65% narrower than HSE06's, which may itself be too wide."], "structure": {"origin_choice": 2, "cell": {"a": 5.452, "c": 11.724}, "sites": [["Cu", "8c", 0, 0, 0], ["Hg", "4b", 0, 0.25, 0.375], ["O", "16h", 0, 0.0283, 0.7651]], "relaxed_in": "r²SCAN", "starting_structure": "a guess, made by putting other elements into another crystal's structure, and relaxing or resizing it with learned potentials"}, "values": {"r²SCAN_gap_without_the_coupling_eV": 0.68, "r²SCAN_gap_with_the_coupling_eV": 0.67, "valence_top_at": "Γ", "conduction_bottom_at": "zone-boundary point k = (0.5, 0.5, 0.5)", "valence_spin_splitting_meV": 0, "valence_spin_splitting_coefficient_α_eV_Å": 0, "conduction_spin_splitting_meV": 0, "conduction_spin_splitting_coefficient_α_eV_Å": 0}, "ground_state": {"method": "r²SCAN", "program": "dft", "energy_above_hull_meV_per_atom": 40, "magnetic_order": "none"}, "notes_on_the_results": {"notes": ["Without the coupling, neither edge is a threefold level that lies clear of the other bands, so no split-off energy is given.", "The remaining notes are on the crystal's structure and ground state.", "Another structure of this formula, one built by analogy with a form of Cu₂CdO₄, in space group I4_1/a, lies 40 meV per atom below the crystal."]}, "run_times": {"this_property": ["r²SCAN+SOC single point with band energies (14 atoms, 75 k-points, with a search for the band edges over many further k-points): 12 s on 16 vCPUs (AMD EPYC)."]}}